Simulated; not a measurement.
{"formula": "Zr3Zn3N", "space_group": "Fd-3m", "property": "barrier to an atom's migration", "of": {"atom": "Zn", "mechanism": "interstitial", "path": "the easiest"}, "method": {"name": "r²SCAN in a supercell, on paths from nudged elastic bands in the learned potential PET-MAD", "program": "The DFT code, with UPET 0.3.1 and ASE 3.30 for the paths", "known_error": "For self-interstitials in our tests, plain r²SCAN was within 0.06 eV of the measured barrier in four pure metals, and 0.8 eV above it in platinum."}, "notes": ["The barrier is the least energy, above the lowest form of one isolated interstitial, at which the hops that were found join into an endless path. The energy to make the interstitial, its binding to other defects, and zero-point motion are left out.", "The supercell has 112 atoms and repeats every 12.1 Å, with the crystal's lattice held. The interstitial is neutral, since the crystal is a metal.", "The potential's own figures, the hops' lengths and the size corrections come from structures that the learned potential PET-MAD relaxed and DFT didn't. The potential was trained on r²SCAN.", "Each energy has its own size correction, for the strain between the defect and its periodic copies, which the potential finds in a cell of 224 atoms.", "The limiting hop is that of DFT's path, and needn't be the one that sets the potential's own barrier.", "An element's sites are numbered in the order in which the structure lists them.", "The search follows a limited number of forms and hops, and can miss a lower path.", "Fixed settings of the search for hops, unless a run says otherwise: BFGS relaxes the defect's forms to 0.015 eV/Å or for 150 steps, whichever comes first. Each hop is first relaxed halfway along, in up to 5 of the roomiest ways past the atoms in between. Only hops that may bear on a barrier, and a few more, get a band, by one of those ways. Another way gets one only if its middle lies below that band's top, so a lower way can be missed. A band starts with 5 to 9 images between its ends, and has springs of 1 eV/Å² and the improved tangent. FIRE moves it to 0.3 eV/Å or for 25 steps, and then, with its top image climbing and looser limits for the others, to 0.04 eV/Å or for 80 steps. A band that passes a resting place is split there. A top image that hasn't settled is then moved on its own, by BFGS. A hop is given up if its ends relax to other places, if over 0.12 eV/Å is left on its top image, or if an atom jumps over 2.2 Å between images. In a larger cell BFGS relaxes each form and saddle to 0.01 eV/Å or for 110 steps, with a saddle kept from moving along its band. Any band still running 120 minutes into the search is stopped, and so is any relaxation at 180 minutes.", "Fixed settings of DFT's correction of a hop: it takes up to 10 quasi-Newton steps, which start from the potential's force constants and move no atom over 0.2 Å. They end once the next is predicted to change the energy by under 0.02 eV, or 0.06 after the last that is allowed, and that change is added. A saddle whose first forces reach 0.15 eV/Å (rms) is also tested by a step off it, if any step is left."], "caution": "Some of these results are doubtful; see the notes after them.", "values": {"barrier_eV": 0.1, "path_crosses_the_crystal": "in all three directions", "hops_calculated_in_DFT": [{"between": "form B and form A", "length_Å": 1.08, "saddle_above_the_lowest_form_eV": 0.01}, {"between": "form A and form A", "length_Å": 1.4, "direction": "along ⟨110⟩", "saddle_above_the_lowest_form_eV": 0.1}], "energy_above_the_lowest_form_eV": {"form B": 0.0, "form A": 0.01}, "neighbours_of_the_moving_atom": {"at_the_limiting_saddle": "4 Zn at 2.23 to 2.40 Å and 1 Zr at 2.41 Å", "nearest_other_atom_there": "Zr at 3.17 Å", "nearest_Zn_there_had_they_not_moved": "1.71 to 2.21 Å"}, "size_correction_in_the_barrier_eV": -0.01, "by_the_learned_potential_alone": {"barrier_eV": 0.04, "energies_along_the_limiting_hop_without_size_correction_eV": [0.0, 0.01, 0.02, 0.02, 0.02, 0.01, 0.0], "limiting_hop_bows_by_Å": 0.0}}, "structure": {"origin_choice": 2, "cell": {"a": 12.081}, "sites": [["Zr", "48f", 0.4377, 0.125, 0.125], ["Zn", "16c", 0, 0, 0], ["Zn", "32e", 0.2051, 0.2051, 0.2051], ["N", "16d", 0.5, 0.5, 0.5]], "relaxed_in": "r²SCAN", "starting_structure": "a calculated one from the Materials Project"}, "ground_state": {"method": "r²SCAN", "program": "dft", "energy_above_hull_meV_per_atom": 0, "magnetic_order": "none"}, "notes_on_the_results": {"notes": ["As the potential relaxes it, without DFT, the interstitial can rest in several forms. Form A is at (0.17, 0.29, 0.08), with 3 Zn at 2.22 to 2.28 Å and 1 Zr at 2.44 Å. Form B, which is 0.04 eV higher, is a pair of Zn atoms 2.18 Å apart, in place of one on a site of Zn1.", "The potential's figures are counted from its own lowest form, which it puts 0.04 eV below the one that is lowest in r²SCAN.", "On the potential's interstitial and saddle, r²SCAN found forces of 0.09 eV/Å (rms). Relaxing them in r²SCAN moved atoms by up to 0.12 Å. That took 1 step for the interstitial and 1 step for the saddle.", "Of 11 candidate hops, the potential has a finished band for 5. With no correction for the cell's size, it has the limiting hop's top at 0.02 eV. The lowest hops that this calculation left to the potential are one from form B to form A, in which 2 atoms move together, by 1.80 and 1.10 Å, with its top at 0.21 eV; one from form B to form B, in which the interstitial only turns in place, 2 atoms moving by 1.44 and 1.40 Å, at 0.22 eV; one from form A to form A, in which 2 atoms move together, by 1.86 and 1.84 Å, at 0.23 eV. Those with no finished band include one from form A to form A, in which 2 atoms move, by 1.84 and 1.84 Å, whose roughly relaxed middle lies at 0.21 eV.", "Joining hops into one network in all three directions takes 0.10 eV, by a calculation that rests partly on structures which only the potential PET-OMat relaxed.", "In the supercell the potential has 0.02 eV for the saddle that limits its own easiest path, and on the same structures, with no atom moved, a second potential, PET-OMat, has 0.00 eV."]}, "run_times": {"this_property": ["The learned potential PET-MAD, relaxations and nudged elastic bands for an interstitial's hops, then single points of the smaller cell in PET-OMat (113 atoms, at least 5 paths, minima and saddles relaxed again with 225 atoms): 3.2 min on 16 vCPUs (Intel Xeon).", "The learned potential PET-MAD, finite-difference Hessian to precondition DFT's steps, 4 runs (113 atoms): 2.0 to 2.1 min each on 4 vCPUs (Intel Xeon), summing to 8.3 min.", "r²SCAN single point, 8 runs (113 atoms, 32 k-points): 1.8 to 4.0 min each on 16 vCPUs (AMD EPYC), summing to 24 min.", "Together these used 7.8 vCPU-hours."]}}